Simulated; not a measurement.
{"formula": "ZrTaW4", "space_group": "F-43m", "property": "optical response and colour of a metal", "method": {"name": "r²SCAN", "program": "dft", "known_error": "In our tests on 21 metals, its reflectance near 633 nm missed the measured one by 4 percentage points in the median, but by 19 to 28 in copper, TiN and AuAl₂, and in an earlier test by 38 in VN."}, "notes": ["The spectrum is that of independent particles, without local fields or spin–orbit coupling. The free electrons' damping isn't calculated, but taken as 0.1 eV. The transitions between bands are smeared by 0.1 eV, and their lifetimes, which would smooth peaks and dips, are left out.", "A reflectance is a flat surface's at normal incidence, and the colour is that of its mirror reflection in daylight. They and ε are means over polarisations. The film is free-standing and has that mean ε, and the sunlight is AM1.5G. The sphere is far smaller than the wavelength, and a value for a range is a mean over photon energy.", "The lowest plasmon is taken as the first energy at which ε₁ rises through zero with an ε₂ under 2, or under 5 if that zero is sharp. The strongest peak of energy loss can lie far higher. Over 8 eV ε₁ often grazes zero, so the plasmon can be many eV wide, and another zero could have counted. Its energy hasn't been tested against measurement."], "structure": {"cell": {"a": 7.539}, "sites": [["Zr", "4a", 0, 0, 0], ["Ta", "4c", 0.25, 0.25, 0.25], ["W", "16e", 0.6249, 0.6249, 0.6249]], "relaxed_in": "r²SCAN", "starting_structure": "a calculated one from the Alexandria database"}, "values": {"unscreened_plasma_energy_of_free_electrons_eV": 5.01, "lowest_plasmon_eV": 21.56, "interband_onset_eV": null, "reflectance_percent": {"450 nm": 59, "550 nm": 57, "633 nm": 57, "650 nm": 58}, "permittivity_at_633_nm": {"ε1": 13, "ε2": 33}, "interband_ε2": {"0.5 eV": 13, "0.75 eV": 14, "1 eV": 16, "1.25 eV": 19, "1.5 eV": 30, "2 eV": 32, "3 eV": 25, "5 eV": 14}, "colour_CIELAB": {"L*": 81, "a*": -1, "b*": -1, "C*": 1}, "sunlight_absorbed_by_an_opaque_piece_percent": 43, "daylight_through_a_10_nm_film_percent": 12, "absorption_of_a_small_sphere_in_water_um2_per_um3": {"400 to 700 nm": 8.0, "700 to 1350 nm": 3.3}, "mean_interband_ε2_from_800_to_2500_nm": 18}, "ground_state": {"method": "r²SCAN", "program": "dft", "energy_above_hull_meV_per_atom": 78, "magnetic_order": "none"}, "notes_on_the_results": {"notes": ["The mean ε₁ first rises through zero at 0.83 eV, but with an ε₂ of 19 that is too damped to count as a plasmon. The lowest zero that is sharp, or has little loss, is the plasmon at 21.56 eV.", "Up to 8 eV, the mean ε₂ of the transitions between bands has local peaks of 34 at 2.4 eV and 14 at 6.0 eV. It is already over 1 at 0.3 eV, the lowest energy that is looked at, so no onset is given. A clear window, in which it stays under 1 just above the plasmon, is looked for only where the plasmon lies under 5 eV.", "Between 0.5 and 5 eV, a small sphere of it in water absorbs with its most prominent peak at 0.84 eV, where its cross-section for each volume is 4.5 μm² per μm³ and ε is 0.51 + 19i. By 5 eV that cross-section has risen further, to 35. The sphere's plasmon needs ε₁ near −3.5 and a small ε₂."]}, "run_times": {"this_property": ["r²SCAN single point with independent-particle optics (6 atoms, 8×8×8 k-mesh, 104 bands, k·p interpolation between the k-points): 62 s on 4 vCPUs (Intel Xeon)."]}}